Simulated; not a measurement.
{"material": "amorphous Hf₀.₉Mg₀.₁O₁.₉ on InSb", "family": "amorphous insulators on silicon, germanium and other cubic channels", "design": {"channel": "InSb", "host": "Hf", "guest": "Mg", "share": 0.1, "nitrogen": 0}, "what": "one periodic stack of amorphous Hf₀.₉Mg₀.₁O₁.₉ and InSb(001), with two interfaces", "formula": "Hf55In48Mg6O128Sb40", "method": "A stack is periodic, with two abrupt interfaces on InSb(001), and has no native oxide, interlayer, hydrogen or fixed charge. Both of the channel's faces end in In. The insulator has just enough extra anions to take the electrons of the faces' cut bonds. The insulator was melted and quenched between the faces by the learned potential PET-MAD, with every mass set to 25 u, under restraints that keep the channel whole, its back bonds free of anions, the anions apart and the film unpolarised. Then r²SCAN relaxed it for up to about eight steps at one k-point, with the channel's inner planes held, and lined up the two sides by the potentials at their atoms. The insulator's edges are medians over 6 cells of the glass alone, which PET-MAD quenched and r²SCAN relaxed. They are from PBE0 with 1/ε∞ of exact exchange, in one snapshot of PET-MAD's zero-point and 300 K vibrations. The channel's edges are HSE06's at r²SCAN's lattice, with the valence edge raised as spin–orbit coupling raises r²SCAN's. The code is our DFT code, but for the channel's lattice and spin–orbit shift and the glass's ε∞, which are VASP's.", "check_against_measurements": {"summary": "This method failed its check, against internal photoemission from one group on 12 channels and photoemission from seven groups on silicon. Between channels, a change in the insulator's conduction edge over the channel's valence edge was 0.68 eV off (root mean square), where 0.5 was allowed and predicting no change gives 0.70. A change of insulator was 0.69 eV off for electrons, against 0.64, and 0.87 for holes, against 0.92. Without silica, both were about twice as far off as predicting no change. Against internal photoemission, the conduction edges of insulators other than silica lay 0.5 eV too low on silicon, on average, and 0.5 eV too high on germanium. Barriers for holes were 0.7 eV too high on average, and Al₂O₃'s and HfO₂'s on silicon 0.9 to 2.3 eV too high. Nine of the alloy channels weren't compared, SiGe among them. The channel's gap, which the barrier for electrons subtracts, is unchecked, as are the density, the permittivity and the bonds.", "properties": {}}, "caveats": ["The potential feels no long-range field, and it sets where the ions near the interface end up, and so the interface's dipole. Melting eight pairs again in r²SCAN moved their mean barriers by up to 0.7 eV, and the standard errors leave that out.", "A stack has a gap if r²SCAN gives it over 0.3 eV at its one k-point. The others are averaged in, and the mean is unsound if they are the majority.", "By our own rule, a cell is partly crystallised if its cations' strongest Bragg peak is over half a perfect crystal's. Glassy ones have 0.15 to 0.4 of it, and some lie between.", "The hybrid's gaps of these glasses can miss those of real films by about 2 eV either way. Silica's is 9.9 eV against a measured 8.9 (Afanas'ev and Stesmans, 2000)."], "caution": "Some of these results are doubtful; see the notes after them.", "this_stack": {"electron_barrier_ev": 2.953, "hole_barrier_ev": 3.023, "r2scan_gap_at_one_k_point_ev": 1.048}, "mean_of_all_stacks": {"electron_barrier_ev": 3.04, "hole_barrier_ev": 2.935, "percent_with_a_gap": 100.0}, "partly_crystallised": false, "strongest_bragg_peak_of_the_cations": 0.184, "mean_atom_of_the_channel_faces": {"bonds_to_insulator_anions": 2.375, "bonds_to_insulator_cations": 0.125, "bonds_along_the_face": 0.0, "share_with_under_four_bonds": 0.062}, "largest_force_left_ev_angstrom": 0.073, "quench_ps": 13.8, "structure_from_learned_potential": {"lattice_angstrom": [[13.113, 0.0, 0.0], [0.0, 13.113, 0.0], [0.0, 0.0, 32.701]], "sites_fractional": [["In", 0.942, 0.9923, 0.504], ["In", 0.2745, 0.2572, 0.4942], ["In", 0.0139, 0.515, 0.4943], ["In", 0.2335, 0.7362, 0.4866], ["In", 0.5421, 0.049, 0.4863], ["In", 0.7159, 0.2639, 0.5035], ["In", 0.5434, 0.5158, 0.5154], ["In", 0.7698, 0.7341, 0.5087], ["Sb", 0.1296, 0.3717, 0.4506], ["Sb", 0.3747, 0.1192, 0.4428], ["Sb", 0.105, 0.889, 0.4555], ["Sb", 0.3925, 0.6222, 0.4536], ["Sb", 0.6158, 0.3929, 0.4488], ["Sb", 0.8522, 0.1367, 0.4521], ["Sb", 0.635, 0.8676, 0.4567], ["Sb", 0.8763, 0.6275, 0.448], ["In", 0.998, 0.247, 0.4025], ["In", 0.2405, 0.991, 0.3999], ["In", 0.0042, 0.7566, 0.4004], ["In", 0.258, 0.5065, 0.403], ["In", 0.501, 0.2535, 0.3991], ["In", 0.7466, 0.9963, 0.4012], ["In", 0.5004, 0.7531, 0.4023], ["In", 0.7505, 0.5009, 0.3991], ["Sb", 0.125, 0.125, 0.3509], ["Sb", 0.375, 0.375, 0.3509], ["Sb", 0.125, 0.625, 0.3509], ["Sb", 0.375, 0.875, 0.3509], ["Sb", 0.625, 0.125, 0.3509], ["Sb", 0.875, 0.375, 0.3509], ["Sb", 0.625, 0.625, 0.3509], ["Sb", 0.875, 0.875, 0.3509], ["In", 0.0, 0.0, 0.3007], ["In", 0.25, 0.25, 0.3007], ["In", 0.0, 0.5, 0.3007], ["In", 0.25, 0.75, 0.3007], ["In", 0.5, 0.0, 0.3007], ["In", 0.75, 0.25, 0.3007], ["In", 0.5, 0.5, 0.3007], ["In", 0.75, 0.75, 0.3007], ["Sb", 0.125, 0.375, 0.2506], ["Sb", 0.375, 0.125, 0.2506], ["Sb", 0.125, 0.875, 0.2506], ["Sb", 0.375, 0.625, 0.2506], ["Sb", 0.625, 0.375, 0.2506], ["Sb", 0.875, 0.125, 0.2506], ["Sb", 0.625, 0.875, 0.2506], ["Sb", 0.875, 0.625, 0.2506], ["In", 0.0, 0.25, 0.2005], ["In", 0.25, 0.0, 0.2005], ["In", 0.0, 0.75, 0.2005], ["In", 0.25, 0.5, 0.2005], ["In", 0.5, 0.25, 0.2005], ["In", 0.75, 0.0, 0.2005], ["In", 0.5, 0.75, 0.2005], ["In", 0.75, 0.5, 0.2005], ["Sb", 0.125, 0.125, 0.1504], ["Sb", 0.375, 0.375, 0.1504], ["Sb", 0.125, 0.625, 0.1504], ["Sb", 0.375, 0.875, 0.1504], ["Sb", 0.625, 0.125, 0.1504], ["Sb", 0.875, 0.375, 0.1504], ["Sb", 0.625, 0.625, 0.1504], ["Sb", 0.875, 0.875, 0.1504], ["In", 0.996, 0.9976, 0.0974], ["In", 0.2502, 0.2549, 0.1007], ["In", 0.0043, 0.4958, 0.0995], ["In", 0.2455, 0.7554, 0.0982], ["In", 0.4997, 0.0024, 0.1006], ["In", 0.7592, 0.243, 0.0992], ["In", 0.4965, 0.5005, 0.0991], ["In", 0.7575, 0.7488, 0.0984], ["Sb", 0.1285, 0.3721, 0.0491], ["Sb", 0.3907, 0.1416, 0.0516], ["Sb", 0.1068, 0.857, 0.046], ["Sb", 0.3821, 0.6321, 0.0468], ["Sb", 0.6182, 0.3647, 0.0488], ["Sb", 0.8566, 0.1063, 0.0465], ["Sb", 0.6257, 0.8799, 0.0486], ["Sb", 0.879, 0.6178, 0.0491], ["In", 0.9942, 0.234, 0.0063], ["In", 0.2254, 0.0258, 0.0268], ["In", 0.0037, 0.6878, 0.9792], ["In", 0.252, 0.5038, 0.0018], ["In", 0.5343, 0.2233, 0.99], ["In", 0.6967, 0.9937, 0.981], ["In", 0.5211, 0.7454, 0.995], ["In", 0.7125, 0.5198, 0.0039], ["O", 0.5622, 0.2521, 0.8473], ["O", 0.8249, 0.8972, 0.5296], ["Hf", 0.5142, 0.2986, 0.7258], ["O", 0.6424, 0.9797, 0.6127], ["O", 0.478, 0.9902, 0.9009], ["O", 0.8706, 0.5968, 0.9511], ["O", 0.4143, 0.2947, 0.5163], ["O", 0.1598, 0.2042, 0.8967], ["Hf", 0.8495, 0.1613, 0.9067], ["O", 0.3015, 0.6193, 0.8927], ["Hf", 0.1285, 0.1212, 0.5773], ["Hf", 0.5854, 0.1169, 0.6361], ["O", 0.7051, 0.2046, 0.8969], ["Hf", 0.1527, 0.5631, 0.9104], ["Hf", 0.3548, 0.9389, 0.6704], ["Hf", 0.5377, 0.1393, 0.8932], ["O", 0.7947, 0.6403, 0.6463], ["O", 0.4729, 0.754, 0.6489], ["O", 0.6789, 0.8536, 0.9377], ["O", 0.8319, 0.7068, 0.5692], ["O", 0.6833, 0.4471, 0.848], ["O", 0.4843, 0.1796, 0.6833], ["O", 0.3159, 0.0733, 0.6451], ["Hf", 0.3152, 0.4586, 0.7026], ["O", 0.2298, 0.2961, 0.8166], ["O", 0.0388, 0.4461, 0.9226], ["O", 0.8673, 0.196, 0.6438], ["O", 0.528, 0.7102, 0.8851], ["Hf", 0.2198, 0.2545, 0.7554], ["Hf", 0.798, 0.7922, 0.8251], ["Hf", 0.8838, 0.4407, 0.9424], ["O", 0.8671, 0.4393, 0.798], ["O", 0.1288, 0.1315, 0.7343], ["Hf", 0.8964, 0.0306, 0.6575], ["O", 0.0519, 0.7155, 0.5882], ["O", 0.5898, 0.5496, 0.7881], ["Hf", 0.5943, 0.9179, 0.8001], ["O", 0.0541, 0.2868, 0.7709], ["O", 0.2008, 0.213, 0.622], ["O", 0.6295, 0.5892, 0.7003], ["Hf", 0.6369, 0.3644, 0.8995], ["O", 0.4841, 0.9604, 0.7597], ["O", 0.0255, 0.3693, 0.8419], ["Hf", 0.9778, 0.0338, 0.8313], ["O", 0.6372, 0.2466, 0.611], ["O", 0.0594, 0.5081, 0.7788], ["Hf", 0.6133, 0.5911, 0.853], ["Hf", 0.3469, 0.9339, 0.9218], ["O", 0.8805, 0.9152, 0.7073], ["Mg", 0.5495, 0.0651, 0.7243], ["O", 0.3705, 0.3392, 0.7559], ["Hf", 0.6977, 0.6296, 0.5943], ["O", 0.6183, 0.5093, 0.6186], ["Hf", 0.386, 0.7193, 0.8564], ["Hf", 0.7112, 0.3897, 0.6005], ["O", 0.2692, 0.0063, 0.9639], ["O", 0.8044, 0.5107, 0.5877], ["O", 0.0016, 0.5377, 0.5575], ["Hf", 0.3777, 0.4807, 0.892], ["Hf", 0.1597, 0.4314, 0.8207], ["O", 0.0536, 0.3247, 0.6742], ["O", 0.8356, 0.0492, 0.5973], ["O", 0.4494, 0.3747, 0.6799], ["O", 0.1443, 0.5967, 0.9713], ["O", 0.9082, 0.3697, 0.9911], ["O", 0.5259, 0.2755, 0.9281], ["O", 0.4098, 0.3422, 0.5997], ["O", 0.6526, 0.628, 0.5342], ["Mg", 0.7651, 0.5228, 0.6862], ["Hf", 0.1465, 0.6049, 0.5649], ["O", 0.212, 0.4394, 0.8781], ["O", 0.6809, 0.0498, 0.7664], ["O", 0.6684, 0.3252, 0.7291], ["Hf", 0.0279, 0.3972, 0.7253], ["O", 0.2827, 0.9173, 0.7935], ["O", 0.8022, 0.2915, 0.5581], ["O", 0.3092, 0.1482, 0.7859], ["O", 0.7237, 0.4282, 0.9431], ["O", 0.4597, 0.1545, 0.6017], ["O", 0.5355, 0.4822, 0.8996], ["O", 0.6597, 0.6599, 0.9775], ["O", 0.5418, 0.3676, 0.7839], ["O", 0.71, 0.6745, 0.8107], ["O", 0.8276, 0.7005, 0.7376], ["Hf", 0.1408, 0.0887, 0.9385], ["Hf", 0.1184, 0.3725, 0.6224], ["O", 0.2609, 0.3931, 0.6482], ["O", 0.2388, 0.0176, 0.8867], ["O", 0.4717, 0.8503, 0.8344], ["Hf", 0.3427, 0.4859, 0.5986], ["O", 0.309, 0.8497, 0.6257], ["O", 0.9546, 0.1895, 0.855], ["O", 0.5869, 0.0953, 0.9566], ["O", 0.1306, 0.7799, 0.8185], ["O", 0.6741, 0.1349, 0.686], ["O", 0.2382, 0.5944, 0.6977], ["O", 0.6749, 0.8623, 0.8521], ["Hf", 0.3628, 0.2382, 0.6437], ["Hf", 0.5867, 0.8453, 0.6499], ["O", 0.1411, 0.9695, 0.5869], ["O", 0.8935, 0.2993, 0.7336], ["O", 0.076, 0.682, 0.743], ["O", 0.6822, 0.7979, 0.6921], ["O", 0.4261, 0.5319, 0.5541], ["Hf", 0.5666, 0.8551, 0.8963], ["O", 0.1362, 0.1401, 0.9953], ["Hf", 0.7815, 0.2502, 0.6927], ["O", 0.9647, 0.7075, 0.6597], ["O", 0.3499, 0.8071, 0.7097], ["O", 0.7222, 0.6492, 0.8889], ["O", 0.3977, 0.391, 0.8412], ["Hf", 0.3239, 0.697, 0.6582], ["O", 0.0402, 0.9011, 0.8663], ["Hf", 0.0421, 0.3033, 0.8961], ["O", 0.5433, 0.7687, 0.7659], ["O", 0.0455, 0.9753, 0.9411], ["O", 0.5987, 0.1612, 0.5244], ["O", 0.874, 0.7996, 0.8814], ["O", 0.9005, 0.917, 0.8024], ["O", 0.0411, 0.0649, 0.6529], ["Hf", 0.8976, 0.1951, 0.5842], ["O", 0.0623, 0.5271, 0.6355], ["Hf", 0.1714, 0.6472, 0.7887], ["O", 0.9886, 0.1005, 0.5489], ["O", 0.1995, 0.4539, 0.5748], ["O", 0.429, 0.5315, 0.7319], ["O", 0.8881, 0.8068, 0.9615], ["O", 0.0537, 0.6895, 0.914], ["Hf", 0.9298, 0.6199, 0.604], ["O", 0.2174, 0.7608, 0.5489], ["O", 0.7277, 0.8647, 0.7751], ["O", 0.3179, 0.4622, 0.9467], ["Hf", 0.6452, 0.1702, 0.8057], ["Hf", 0.1691, 0.8255, 0.5993], ["Hf", 0.769, 0.7139, 0.9383], ["Hf", 0.1829, 0.1084, 0.6757], ["O", 0.88, 0.3223, 0.9024], ["O", 0.8719, 0.0257, 0.8758], ["O", 0.1299, 0.0442, 0.8177], ["O", 0.6658, 0.7869, 0.6014], ["Hf", 0.9165, 0.9223, 0.9219], ["O", 0.9202, 0.6852, 0.8161], ["O", 0.9918, 0.1882, 0.9389], ["Hf", 0.6601, 0.6735, 0.7482], ["Hf", 0.0867, 0.6392, 0.6841], ["O", 0.3955, 0.1678, 0.8651], ["Hf", 0.1933, 0.9107, 0.8428], ["O", 0.8256, 0.0372, 0.9477], ["O", 0.2689, 0.522, 0.793], ["O", 0.6116, 0.3805, 0.5492], ["O", 0.2774, 0.2225, 0.6977], ["O", 0.0329, 0.2671, 0.5882], ["O", 0.1135, 0.6007, 0.8463], ["Hf", 0.416, 0.2544, 0.8146], ["Mg", 0.2259, 0.0318, 0.7645], ["O", 0.4484, 0.5811, 0.8401], ["O", 0.7604, 0.2708, 0.8044], ["Hf", 0.0181, 0.7401, 0.8587], ["O", 0.321, 0.7159, 0.7991], ["Mg", 0.9847, 0.1698, 0.7357], ["Mg", 0.5277, 0.5188, 0.6708], ["O", 0.5209, 0.1775, 0.7688], ["O", 0.2644, 0.6305, 0.6057], ["Hf", 0.397, 0.8298, 0.7666], ["Hf", 0.5063, 0.2662, 0.5607], ["O", 0.8626, 0.1041, 0.7106], ["Hf", 0.8246, 0.9889, 0.756], ["O", 0.9533, 0.5266, 0.7108], ["O", 0.186, 0.3985, 0.7313], ["O", 0.1676, 0.7515, 0.6576], ["O", 0.6012, 0.0538, 0.8414], ["Mg", 0.2427, 0.149, 0.8503], ["Hf", 0.9189, 0.2955, 0.8056], ["Hf", 0.6995, 0.4218, 0.7848], ["O", 0.7647, 0.5272, 0.7485], ["O", 0.2885, 0.8279, 0.8825], ["O", 0.4502, 0.8295, 0.9453], ["O", 0.1472, 0.605, 0.5036], ["O", 0.2404, 0.9856, 0.7066], ["Hf", 0.4374, 0.4882, 0.7894], ["O", 0.7681, 0.3818, 0.6592], ["O", 0.2113, 0.1535, 0.5327], ["Hf", 0.9095, 0.578, 0.7685], ["O", 0.9135, 0.1093, 0.784], ["Hf", 0.7688, 0.9084, 0.5868], ["Hf", 0.8378, 0.7718, 0.6833], ["O", 0.8548, 0.8814, 0.6342], ["O", 0.3941, 0.5535, 0.6519], ["O", 0.5093, 0.9747, 0.6725]]}, "structure_after_r2scan": {"lattice_angstrom": [[13.113, 0.0, 0.0], [0.0, 13.113, 0.0], [0.0, 0.0, 32.701]], "sites_fractional": [["In", 0.9425, 0.9861, 0.5052], ["In", 0.2782, 0.2514, 0.4945], ["In", 0.0156, 0.5122, 0.4951], ["In", 0.2329, 0.7349, 0.4878], ["In", 0.5415, 0.0431, 0.4887], ["In", 0.718, 0.2567, 0.5051], ["In", 0.5459, 0.5092, 0.5173], ["In", 0.7702, 0.7303, 0.5112], ["Sb", 0.1316, 0.3682, 0.4519], ["Sb", 0.3786, 0.1161, 0.4425], ["Sb", 0.1053, 0.8869, 0.4558], ["Sb", 0.3921, 0.6204, 0.4554], ["Sb", 0.6194, 0.3892, 0.4506], ["Sb", 0.8545, 0.1329, 0.4533], ["Sb", 0.6345, 0.8637, 0.4581], ["Sb", 0.8761, 0.6258, 0.4496], ["In", 0.9981, 0.2466, 0.4029], ["In", 0.2402, 0.9907, 0.4], ["In", 0.0027, 0.7546, 0.4008], ["In", 0.2569, 0.5059, 0.4036], ["In", 0.5031, 0.2547, 0.3996], ["In", 0.7454, 0.9951, 0.4022], ["In", 0.4986, 0.7512, 0.4028], ["In", 0.7503, 0.5003, 0.3998], ["Sb", 0.125, 0.125, 0.3509], ["Sb", 0.375, 0.375, 0.3509], ["Sb", 0.125, 0.625, 0.3509], ["Sb", 0.375, 0.875, 0.3509], ["Sb", 0.625, 0.125, 0.3509], ["Sb", 0.875, 0.375, 0.3509], ["Sb", 0.625, 0.625, 0.3509], ["Sb", 0.875, 0.875, 0.3509], ["In", 0.0, 0.0, 0.3007], ["In", 0.25, 0.25, 0.3007], ["In", 0.0, 0.5, 0.3007], ["In", 0.25, 0.75, 0.3007], ["In", 0.5, 0.0, 0.3007], ["In", 0.75, 0.25, 0.3007], ["In", 0.5, 0.5, 0.3007], ["In", 0.75, 0.75, 0.3007], ["Sb", 0.125, 0.375, 0.2506], ["Sb", 0.375, 0.125, 0.2506], ["Sb", 0.125, 0.875, 0.2506], ["Sb", 0.375, 0.625, 0.2506], ["Sb", 0.625, 0.375, 0.2506], ["Sb", 0.875, 0.125, 0.2506], ["Sb", 0.625, 0.875, 0.2506], ["Sb", 0.875, 0.625, 0.2506], ["In", 0.0, 0.25, 0.2005], ["In", 0.25, 0.0, 0.2005], ["In", 0.0, 0.75, 0.2005], ["In", 0.25, 0.5, 0.2005], ["In", 0.5, 0.25, 0.2005], ["In", 0.75, 0.0, 0.2005], ["In", 0.5, 0.75, 0.2005], ["In", 0.75, 0.5, 0.2005], ["Sb", 0.125, 0.125, 0.1504], ["Sb", 0.375, 0.375, 0.1504], ["Sb", 0.125, 0.625, 0.1504], ["Sb", 0.375, 0.875, 0.1504], ["Sb", 0.625, 0.125, 0.1504], ["Sb", 0.875, 0.375, 0.1504], ["Sb", 0.625, 0.625, 0.1504], ["Sb", 0.875, 0.875, 0.1504], ["In", 0.9962, 0.9967, 0.0979], ["In", 0.2516, 0.2532, 0.1012], ["In", 0.0045, 0.4943, 0.1001], ["In", 0.2462, 0.7546, 0.0983], ["In", 0.502, 0.9994, 0.1008], ["In", 0.7589, 0.2432, 0.0989], ["In", 0.4982, 0.4978, 0.099], ["In", 0.7572, 0.7482, 0.0989], ["Sb", 0.125, 0.3661, 0.0499], ["Sb", 0.3895, 0.1368, 0.052], ["Sb", 0.1029, 0.8522, 0.0465], ["Sb", 0.383, 0.63, 0.0472], ["Sb", 0.618, 0.3612, 0.0482], ["Sb", 0.8535, 0.1015, 0.0472], ["Sb", 0.6241, 0.8739, 0.0488], ["Sb", 0.8771, 0.6155, 0.0504], ["In", 0.9919, 0.2282, 0.0071], ["In", 0.2226, 0.0215, 0.0286], ["In", 0.9987, 0.6807, 0.9805], ["In", 0.2465, 0.5031, 0.0054], ["In", 0.5319, 0.2158, 0.9913], ["In", 0.6937, 0.9842, 0.9808], ["In", 0.5212, 0.7396, 0.9945], ["In", 0.7146, 0.5161, 0.0034], ["O", 0.5583, 0.2432, 0.8487], ["O", 0.8262, 0.891, 0.5309], ["Hf", 0.5118, 0.2902, 0.7273], ["O", 0.646, 0.9734, 0.6154], ["O", 0.472, 0.9844, 0.9032], ["O", 0.8651, 0.5892, 0.953], ["O", 0.4165, 0.2891, 0.5181], ["O", 0.1564, 0.196, 0.8981], ["Hf", 0.8463, 0.1529, 0.9084], ["O", 0.2976, 0.614, 0.8915], ["Hf", 0.1297, 0.1175, 0.5777], ["Hf", 0.585, 0.1095, 0.6381], ["O", 0.7027, 0.1992, 0.8988], ["Hf", 0.1547, 0.5508, 0.9142], ["Hf", 0.3562, 0.9313, 0.6718], ["Hf", 0.5324, 0.1309, 0.8946], ["O", 0.7946, 0.6346, 0.6483], ["O", 0.474, 0.7485, 0.6511], ["O", 0.6762, 0.8477, 0.9373], ["O", 0.8322, 0.7043, 0.5718], ["O", 0.6765, 0.4379, 0.8497], ["O", 0.4817, 0.1709, 0.6854], ["O", 0.3179, 0.0655, 0.647], ["Hf", 0.3127, 0.4497, 0.7038], ["O", 0.2275, 0.2881, 0.8177], ["O", 0.037, 0.437, 0.9246], ["O", 0.8638, 0.187, 0.6453], ["O", 0.5273, 0.7045, 0.8856], ["Hf", 0.2167, 0.2463, 0.7564], ["Hf", 0.7987, 0.7839, 0.8259], ["Hf", 0.8815, 0.4335, 0.9432], ["O", 0.8633, 0.4277, 0.7999], ["O", 0.1272, 0.1226, 0.7356], ["Hf", 0.8945, 0.0224, 0.6597], ["O", 0.0536, 0.7109, 0.5907], ["O", 0.5861, 0.5429, 0.7897], ["Hf", 0.5938, 0.9053, 0.7996], ["O", 0.0518, 0.2782, 0.7718], ["O", 0.2012, 0.2049, 0.6234], ["O", 0.6303, 0.5825, 0.7019], ["Hf", 0.6317, 0.357, 0.9014], ["O", 0.4812, 0.9525, 0.7608], ["O", 0.0223, 0.3581, 0.843], ["Hf", 0.9751, 0.0253, 0.8332], ["O", 0.6373, 0.2409, 0.6143], ["O", 0.0543, 0.5005, 0.7801], ["Hf", 0.6117, 0.5839, 0.854], ["Hf", 0.3433, 0.9254, 0.9242], ["O", 0.8813, 0.9067, 0.7099], ["Mg", 0.5475, 0.0581, 0.7261], ["O", 0.3681, 0.3303, 0.7572], ["Hf", 0.6977, 0.623, 0.5966], ["O", 0.6189, 0.5027, 0.6206], ["Hf", 0.3845, 0.7121, 0.8573], ["Hf", 0.7126, 0.3836, 0.6026], ["O", 0.2662, 0.9983, 0.9663], ["O", 0.8054, 0.5049, 0.5895], ["O", 0.0019, 0.536, 0.5583], ["Hf", 0.3727, 0.4747, 0.8917], ["Hf", 0.155, 0.4232, 0.8218], ["O", 0.0512, 0.3214, 0.675], ["O", 0.84, 0.0388, 0.5985], ["O", 0.4458, 0.3651, 0.6814], ["O", 0.1358, 0.5905, 0.9752], ["O", 0.9042, 0.3654, 0.9927], ["O", 0.5207, 0.2674, 0.93], ["O", 0.4078, 0.3349, 0.6013], ["O", 0.6547, 0.6225, 0.5364], ["Mg", 0.7696, 0.5162, 0.6891], ["Hf", 0.1476, 0.6021, 0.5659], ["O", 0.2095, 0.4294, 0.8785], ["O", 0.6776, 0.0378, 0.7694], ["O", 0.6654, 0.3201, 0.7302], ["Hf", 0.0244, 0.3898, 0.7266], ["O", 0.2796, 0.9084, 0.7956], ["O", 0.8026, 0.2831, 0.5603], ["O", 0.3061, 0.1396, 0.7869], ["O", 0.7205, 0.4217, 0.9442], ["O", 0.4611, 0.148, 0.6035], ["O", 0.5276, 0.4723, 0.9031], ["O", 0.6586, 0.656, 0.9783], ["O", 0.538, 0.3606, 0.785], ["O", 0.7097, 0.6653, 0.8127], ["O", 0.8267, 0.6904, 0.7395], ["Hf", 0.1394, 0.0816, 0.9403], ["Hf", 0.1173, 0.3672, 0.6233], ["O", 0.2581, 0.3877, 0.6492], ["O", 0.2353, 0.0097, 0.8892], ["O", 0.47, 0.8456, 0.8361], ["Hf", 0.342, 0.479, 0.5998], ["O", 0.3101, 0.843, 0.627], ["O", 0.9504, 0.18, 0.8569], ["O", 0.5854, 0.0886, 0.9579], ["O", 0.1317, 0.7695, 0.8221], ["O", 0.6705, 0.1286, 0.689], ["O", 0.2393, 0.5865, 0.6978], ["O", 0.674, 0.8522, 0.852], ["Hf", 0.3624, 0.2296, 0.6452], ["Hf", 0.5883, 0.8387, 0.6516], ["O", 0.143, 0.9673, 0.591], ["O", 0.8909, 0.2901, 0.7349], ["O", 0.081, 0.6751, 0.744], ["O", 0.6821, 0.7908, 0.6941], ["O", 0.4272, 0.5241, 0.5558], ["Hf", 0.563, 0.8512, 0.8953], ["O", 0.1354, 0.1357, 0.997], ["Hf", 0.779, 0.2431, 0.694], ["O", 0.9652, 0.7007, 0.6622], ["O", 0.3492, 0.799, 0.7111], ["O", 0.7201, 0.6352, 0.8908], ["O", 0.3951, 0.3836, 0.8422], ["Hf", 0.3258, 0.6898, 0.6591], ["O", 0.0367, 0.8909, 0.8685], ["Hf", 0.0391, 0.295, 0.8975], ["O", 0.5426, 0.7629, 0.7688], ["O", 0.0432, 0.9691, 0.9432], ["O", 0.6, 0.1559, 0.5264], ["O", 0.871, 0.7878, 0.8833], ["O", 0.8985, 0.9092, 0.8043], ["O", 0.0378, 0.0586, 0.6573], ["Hf", 0.8977, 0.186, 0.5859], ["O", 0.061, 0.521, 0.6371], ["Hf", 0.1704, 0.6392, 0.7908], ["O", 0.9897, 0.0941, 0.5495], ["O", 0.198, 0.4498, 0.5758], ["O", 0.4268, 0.5229, 0.7331], ["O", 0.886, 0.8006, 0.963], ["O", 0.0537, 0.6793, 0.9163], ["Hf", 0.9305, 0.6148, 0.6059], ["O", 0.2172, 0.7578, 0.5504], ["O", 0.7283, 0.8527, 0.7752], ["O", 0.2925, 0.4716, 0.9456], ["Hf", 0.6419, 0.1588, 0.8086], ["Hf", 0.1701, 0.8218, 0.6011], ["Hf", 0.7674, 0.7084, 0.938], ["Hf", 0.1834, 0.0993, 0.6771], ["O", 0.8781, 0.3139, 0.9045], ["O", 0.8687, 0.0164, 0.8774], ["O", 0.1271, 0.0355, 0.8198], ["O", 0.6644, 0.7801, 0.6028], ["Hf", 0.9162, 0.9143, 0.9229], ["O", 0.9199, 0.6761, 0.8176], ["O", 0.9889, 0.1807, 0.9408], ["Hf", 0.6598, 0.666, 0.75], ["Hf", 0.0898, 0.6346, 0.685], ["O", 0.3906, 0.1604, 0.8664], ["Hf", 0.1904, 0.9027, 0.8452], ["O", 0.8244, 0.0293, 0.9494], ["O", 0.2662, 0.5134, 0.7945], ["O", 0.612, 0.375, 0.5518], ["O", 0.2743, 0.2158, 0.6987], ["O", 0.0327, 0.2584, 0.5903], ["O", 0.1099, 0.5887, 0.8481], ["Hf", 0.4119, 0.2462, 0.8157], ["Mg", 0.223, 0.0229, 0.7662], ["O", 0.4459, 0.5717, 0.8424], ["O", 0.7567, 0.2594, 0.8057], ["Hf", 0.0178, 0.7271, 0.861], ["O", 0.3217, 0.7065, 0.8], ["Mg", 0.9827, 0.1604, 0.7363], ["Mg", 0.5284, 0.5114, 0.6725], ["O", 0.5196, 0.1694, 0.7708], ["O", 0.2655, 0.6254, 0.6065], ["Hf", 0.3933, 0.8235, 0.768], ["Hf", 0.5073, 0.2613, 0.5628], ["O", 0.8572, 0.0957, 0.7126], ["Hf", 0.8229, 0.9803, 0.7576], ["O", 0.945, 0.517, 0.7131], ["O", 0.183, 0.3916, 0.7328], ["O", 0.1696, 0.7464, 0.6593], ["O", 0.6009, 0.0443, 0.8455], ["Mg", 0.2387, 0.1413, 0.8516], ["Hf", 0.9156, 0.2842, 0.8068], ["Hf", 0.6946, 0.4118, 0.7864], ["O", 0.7596, 0.5194, 0.7516], ["O", 0.2885, 0.8213, 0.8836], ["O", 0.4487, 0.8212, 0.9459], ["O", 0.1478, 0.6031, 0.5044], ["O", 0.2427, 0.9782, 0.7084], ["Hf", 0.4342, 0.4814, 0.7907], ["O", 0.7693, 0.3758, 0.6612], ["O", 0.2134, 0.1487, 0.5334], ["Hf", 0.905, 0.5669, 0.7713], ["O", 0.9129, 0.1007, 0.7855], ["Hf", 0.7708, 0.8993, 0.5887], ["Hf", 0.838, 0.7641, 0.6858], ["O", 0.8533, 0.873, 0.6369], ["O", 0.3953, 0.546, 0.6526], ["O", 0.51, 0.9674, 0.674]]}, "definitions": "The barrier for holes is the channel's valence edge less the insulator's, and that for electrons is the insulator's conduction edge less the channel's. By our own rule, the glass's valence edge passes over one filled level for every 20 anions, which in oxides usually puts it 0.2 to 0.7 eV under the highest, and with nitrogen can put it further. Its conduction edge passes over up to as many empty levels that are spread over fewer than ten atoms.", "notes_on_the_results": {"caveats": ["The channel has next to no gap in this calculation, and any that the real one has would lower the barrier for electrons."]}, "run_times": ["r²SCAN and HSE06 on the channel's crystal in our DFT code (8 atoms): 59 s on 16 vCPUs (AMD EPYC).", "melt, quench and vibrations of the glass with PET-MAD, 6 runs (104 atoms): 1,799 to 2,653 s each on 4 vCPUs (AMD EPYC).", "r²SCAN relaxation of the glass in our DFT code, 6 runs (104 atoms): 200 to 712 s each on 16 vCPUs (AMD EPYC).", "levels of the glass in our DFT code, once with HSE06 and twice with dielectric-dependent PBE0, 6 runs (104 atoms): 451 to 629 s each on 16 vCPUs (AMD EPYC).", "melt and quench of the insulator on the channel with PET-MAD, 10 runs (277 atoms): 995 to 1,517 s each on 16 vCPUs (AMD EPYC).", "r²SCAN relaxation of the stack in our DFT code, 10 runs (277 atoms): 444 to 1,409 s each on 16 vCPUs (AMD EPYC, Intel Xeon)."]}